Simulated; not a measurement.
{"material": "amorphous SiO₂/largely crystalline HfO₂ with an oxide layer of 50% Pm and 50% Sm, at 10.9×10¹⁴ cations/cm²", "family": "thinner and thicker dipole layers between amorphous silica and largely crystalline hafnia", "design": {"dopant": "Pm", "codopant": "Sm", "share": 50, "cations": 12}, "added_cations_1e14_per_cm2": {"Pm": 5.44, "Sm": 5.44}, "method": "Learned potentials made this structure. NEP89 quenched the two films, and PET-MAD relaxed them, and then, with every mass set to 25 u, melted the middle of the stack at 5000 K, held it at 3200 K for 4.5 ps, cooled it to 1400 K in 9 ps and then to 100 K, and relaxed it. r²SCAN in our DFT code at 500 eV (PAW, Γ point, dipole correction) then relaxed it for up to 12 steps, towards 0.12 eV/Å. Atoms tagged 0 stayed where the potentials put them, and those tagged 2 moved as one body. The undoped stacks' and crystalline oxides' values were calculated beforehand in our DFT code, with the same PAW files. A threshold shift is the vacuum step of a blank, which is the same stack with a layer of HfO₂, less this stack's. The learned potential is poor for open 4f shells, so it melted La in place of Pm, and only the DFT relaxation tells the two apart. There Pm is trivalent, with its 4f electrons held in the core, so their levels are left out of the gap. The learned potential is poor for open 4f shells, so it melted Y in place of Sm, and only the DFT relaxation tells the two apart. There Sm is trivalent, with its 4f electrons held in the core, so their levels are left out of the gap. The blank's layer has as many cations as this one. What HSE06 adds to the blank is taken from a blank with eight. No cell was tested for whether bonds still join the silica to the hafnia.", "check_against_measurements": "At this dose the method failed its check. With La, Al and Y, mean shifts from the blank were 0.37 V off, where predicting no shift gives 0.29, though the three came out in the measured order. From the stack with no layer, which wasn't the check's zero, they were 0.20 V off. The measured values were interpolated or scaled from other doses, and the other elements and quantities are unchecked at this one. No measured shift was compared for Pm. No measured shift was compared for Sm.", "limits": "There is no silicon channel, gate metal or fixed charge, and the layer was put at the interface by hand. The potentials have no explicit long-range electrostatics. PET-MAD's energies favour large dipoles more than r²SCAN's do, so it probably exaggerates differences between layers. The slab's free faces can set its gap. The melt's height is fixed by an assumed volume for each oxide, which the added thickness mostly repeats.", "note": "This is one small glass. Its step scatters from glass to glass by 0.6 to 1.2 V, depending on the layer, so only the mean of many is a prediction. A state's shares are as our DFT code divides it among the atoms, and another division would give other shares.", "caution": "Some of these results are doubtful; see the notes after them.", "zero_of_the_shifts": "The blank only adds HfO₂ to HfO₂, which should shift nothing, yet its vacuum step lies 0.41 ± 0.05 V from that of the stack with no layer, for an unknown cause. So the zero of these shifts is unsure by about that much, and those from the blank were mostly more negative than the measured ones.", "threshold_shift_of_all_cells_V": {"mean": -0.766, "standard_error": 0.071, "cells": 128, "mean_from_the_stack_with_no_layer": -0.356}, "r2SCAN": {"vacuum_step_hafnia_less_silica_eV": -1.146, "slab_gap_eV": 4.024, "highest_filled_state_shares": {"Si": 0.04, "O": 0.95, "Hf": 0.0, "Sm": 0.01, "Pm": 0.0}, "lowest_empty_state_shares": {"Si": 0.04, "O": 0.5, "Hf": 0.01, "Sm": 0.25, "Pm": 0.2}, "threshold_shift_V": -0.79, "largest_force_left_eV_per_angstrom": 0.194, "dopants": {"Pm": {"effective_coordination_number": 5.33, "oxygen_bond_angstrom": 2.353, "share_of_its_oxygens_on_Si": 0.59, "share_of_its_oxygens_on_Hf": 0.41}, "Sm": {"effective_coordination_number": 5.39, "oxygen_bond_angstrom": 2.332, "share_of_its_oxygens_on_Si": 0.6, "share_of_its_oxygens_on_Hf": 0.36}}, "Si_O_Si_bridges": 36, "oxygens_on_one_Si": 24, "O_O_bonds": 0}, "structure_from_the_learned_potentials": {"cell_angstrom": [10.5, 10.5, 31.0], "elements": "Si O Si Si Si O O Si O O Si O O O O O Si O Si O O O O Si O Si Si O O O O Si O O O Si Si Si O O O Si Si Si Si O Si O O O O O O Si O O Si O O O O O O O O O Si O O Si O O Hf Hf O O O O Hf O Hf O O O O O O O Hf O O O O Hf Hf O O O Hf Hf O O Hf Hf O O O Hf O O O O O O O Hf Hf O Hf O O O O O O O O Hf O Hf O Hf Hf O O Hf O Hf O Hf O Hf Hf O Sm O O Sm O Sm O Sm O O O O Pm O O O Sm O Pm O Pm Sm O O Pm O Pm O O Pm", "tags": "000101000001100001110101011000110100001110110110101011000011010011101011212221211122111211212222122122212211221122212211112211121211211221221111111111111111111111111111111111", "positions_angstrom": [[4.517, 4.554, 6.295], [3.075, 4.313, 6.988], [4.161, 9.939, 6.312], [5.218, 6.737, 15.052], [8.043, 7.101, 6.378], [4.086, 0.761, 10.388], [4.951, 3.144, 5.638], [3.866, 0.668, 8.793], [1.1, 3.578, 8.655], [8.564, 9.489, 8.743], [5.426, 1.963, 6.655], [8.064, 8.183, 13.771], [8.412, 2.859, 13.112], [9.339, 2.092, 8.383], [1.422, 2.11, 6.548], [8.844, 5.83, 5.781], [1.598, 0.598, 7.128], [6.107, 5.814, 14.139], [9.691, 3.254, 12.225], [4.96, 8.248, 14.488], [9.036, 8.365, 6.44], [2.571, 1.061, 13.493], [6.899, 2.22, 7.221], [1.126, 8.29, 11.495], [2.257, 0.732, 8.607], [7.051, 6.74, 10.913], [9.068, 8.852, 10.155], [7.51, 6.721, 7.875], [4.508, 1.939, 8.009], [8.569, 0.456, 6.486], [0.935, 6.672, 11.469], [7.453, 9.056, 12.558], [5.689, 4.797, 7.402], [7.557, 5.63, 11.902], [2.621, 10.382, 6.092], [6.006, 6.187, 8.174], [9.541, 4.578, 6.496], [8.461, 1.982, 7.002], [6.374, 8.115, 11.695], [5.958, 6.224, 9.794], [8.522, 9.679, 11.475], [9.264, 9.726, 7.276], [3.392, 2.08, 14.548], [10.176, 9.002, 16.46], [1.624, 3.633, 7.102], [0.27, 2.031, 12.349], [7.394, 4.104, 16.929], [5.227, 0.574, 5.84], [8.404, 7.395, 10.263], [0.638, 4.596, 6.237], [0.189, 8.895, 18.031], [5.017, 7.252, 7.453], [7.976, 4.456, 18.421], [2.522, 5.12, 15.037], [9.304, 4.631, 8.13], [4.519, 5.859, 5.304], [5.155, 7.275, 5.827], [0.322, 10.137, 7.321], [0.189, 8.831, 10.24], [3.278, 1.585, 16.077], [6.736, 7.377, 5.443], [9.123, 10.218, 16.016], [4.384, 8.617, 5.405], [4.37, 9.854, 7.951], [2.115, 4.271, 11.584], [9.706, 3.5, 10.584], [1.268, 5.382, 12.37], [8.979, 3.137, 5.98], [1.051, 9.487, 15.727], [10.008, 3.449, 9.015], [2.659, 8.778, 11.444], [0.49, 8.914, 12.846], [3.715, 2.887, 24.176], [2.125, 6.554, 21.611], [8.958, 1.476, 23.691], [3.717, 1.514, 25.65], [1.968, 4.005, 23.874], [5.474, 8.366, 20.147], [0.216, 2.89, 24.171], [9.136, 4.862, 20.766], [5.572, 1.34, 21.428], [6.388, 0.577, 19.395], [5.464, 1.476, 23.69], [3.713, 6.774, 25.621], [1.626, 4.852, 20.777], [10.468, 5.891, 18.529], [7.215, 2.679, 22.037], [1.97, 9.261, 23.862], [5.498, 6.784, 21.509], [3.627, 2.588, 22.038], [7.216, 4.335, 25.695], [0.198, 10.388, 21.853], [3.712, 4.332, 25.696], [0.219, 8.145, 24.142], [5.464, 5.483, 25.26], [8.964, 4.002, 23.879], [9.426, 7.626, 16.09], [3.722, 9.571, 25.68], [8.969, 0.22, 25.268], [0.148, 9.011, 20.334], [5.464, 4.003, 23.884], [0.218, 4.335, 25.689], [7.218, 8.141, 24.146], [3.42, 3.871, 20.382], [0.215, 6.774, 25.614], [5.461, 6.73, 23.668], [3.946, 5.454, 21.551], [8.777, 6.544, 21.655], [5.473, 9.259, 23.865], [1.968, 6.734, 23.664], [3.841, 10.368, 18.321], [7.008, 5.423, 21.888], [7.213, 1.517, 25.652], [0.22, 9.572, 25.68], [0.218, 1.516, 25.641], [7.264, 9.286, 20.071], [3.72, 8.142, 24.144], [7.213, 6.775, 25.623], [7.266, 4.024, 20.411], [3.68, 7.931, 21.97], [1.867, 7.737, 19.981], [6.025, 7.023, 16.507], [8.96, 6.731, 23.665], [7.222, 9.572, 25.686], [6.002, 5.793, 19.617], [5.371, 2.98, 20.05], [3.926, 0.159, 21.216], [1.967, 5.483, 25.253], [10.394, 1.829, 17.78], [7.213, 2.888, 24.177], [8.57, 2.387, 19.906], [4.916, 5.947, 17.971], [8.965, 5.482, 25.255], [0.191, 7.571, 21.953], [7.209, 0.115, 21.726], [5.471, 0.22, 25.269], [1.972, 1.478, 23.689], [9.01, 1.232, 21.556], [8.968, 9.26, 23.863], [1.971, 0.22, 25.266], [8.863, 7.757, 20.022], [1.944, 1.173, 21.499], [3.591, 9.087, 19.801], [7.235, 7.957, 21.99], [8.238, 5.912, 13.913], [10.298, 4.69, 12.846], [1.482, 5.239, 16.218], [7.03, 8.988, 15.859], [1.736, 10.244, 19.92], [1.742, 6.682, 17.804], [3.345, 4.845, 18.551], [8.632, 6.692, 17.935], [6.309, 0.447, 16.118], [6.689, 10.32, 13.236], [0.243, 2.444, 21.891], [8.177, 5.161, 16.012], [0.162, 0.211, 13.898], [2.195, 2.33, 19.786], [4.878, 2.053, 13.917], [7.634, 2.557, 16.51], [8.464, 0.922, 17.962], [2.814, 3.606, 14.503], [2.275, 2.156, 11.19], [3.75, 7.563, 18.246], [4.271, 9.65, 12.7], [6.89, 1.766, 14.402], [7.586, 8.942, 18.025], [9.126, 10.364, 19.896], [5.126, 1.674, 17.695], [3.859, 5.952, 15.609], [1.732, 0.569, 17.626], [5.764, 4.219, 17.067], [2.024, 5.916, 13.7], [0.065, 3.694, 19.306]]}, "structure_after_r2SCAN": {"cell_angstrom": [10.5, 10.5, 31.0], "elements": "Si O Si Si Si O O Si O O Si O O O O O Si O Si O O O O Si O Si Si O O O O Si O O O Si Si Si O O O Si Si Si Si O Si O O O O O O Si O O Si O O O O O O O O O Si O O Si O O Hf Hf O O O O Hf O Hf O O O O O O O Hf O O O O Hf Hf O O O Hf Hf O O Hf Hf O O O Hf O O O O O O O Hf Hf O Hf O O O O O O O O Hf O Hf O Hf Hf O O Hf O Hf O Hf O Hf Hf O Sm O O Sm O Sm O Sm O O O O Pm O O O Sm O Pm O Pm Sm O O Pm O Pm O O Pm", "tags": "000101000001100001110101011000110100001110110110101011000011010011101011212221211122111211212222122122212211221122212211112211121211211221221111111111111111111111111111111111", "positions_angstrom": [[4.517, 4.554, 6.295], [3.075, 4.313, 6.988], [4.161, 9.939, 6.312], [5.243, 6.352, 14.752], [8.043, 7.101, 6.378], [4.119, 0.696, 10.388], [4.951, 3.144, 5.638], [3.866, 0.668, 8.793], [1.1, 3.578, 8.655], [8.564, 9.489, 8.743], [5.426, 1.963, 6.655], [8.091, 7.912, 13.661], [8.565, 2.84, 13.039], [9.339, 2.092, 8.383], [1.422, 2.11, 6.548], [8.844, 5.83, 5.781], [1.598, 0.598, 7.128], [6.16, 5.419, 13.881], [9.857, 3.104, 12.12], [4.9, 7.867, 14.195], [9.036, 8.365, 6.44], [2.427, 0.621, 13.493], [6.899, 2.22, 7.221], [1.193, 8.152, 11.359], [2.257, 0.732, 8.607], [7.073, 6.673, 10.821], [9.112, 8.811, 10.118], [7.51, 6.721, 7.875], [4.508, 1.939, 8.009], [8.569, 0.456, 6.486], [1.05, 6.534, 11.184], [7.513, 8.881, 12.519], [5.689, 4.797, 7.402], [7.583, 5.474, 11.679], [2.621, 10.382, 6.092], [6.006, 6.187, 8.174], [9.541, 4.578, 6.496], [8.461, 1.982, 7.002], [6.397, 8.04, 11.613], [5.91, 6.216, 9.771], [8.584, 9.596, 11.491], [9.264, 9.726, 7.276], [3.337, 1.663, 14.406], [10.261, 8.854, 16.21], [1.624, 3.633, 7.102], [0.39, 1.848, 12.188], [7.488, 3.77, 16.643], [5.227, 0.574, 5.84], [8.429, 7.365, 10.221], [0.638, 4.596, 6.237], [0.038, 9.035, 17.815], [5.017, 7.252, 7.453], [7.985, 4.093, 18.158], [2.605, 4.719, 14.613], [9.304, 4.631, 8.13], [4.519, 5.859, 5.304], [5.155, 7.275, 5.827], [0.322, 10.137, 7.321], [0.224, 8.771, 10.16], [3.258, 1.475, 15.983], [6.736, 7.377, 5.443], [9.079, 9.837, 15.586], [4.384, 8.617, 5.405], [4.37, 9.854, 7.951], [2.187, 4.116, 11.188], [9.629, 3.458, 10.55], [1.426, 5.226, 12.03], [8.979, 3.137, 5.98], [1.105, 9.528, 15.566], [10.008, 3.449, 9.015], [2.713, 8.666, 11.305], [0.526, 8.605, 12.751], [3.63, 2.551, 23.856], [2.03, 6.253, 21.26], [8.873, 1.14, 23.37], [3.632, 1.178, 25.33], [1.883, 3.669, 23.554], [5.406, 8.039, 19.824], [0.131, 2.554, 23.851], [9.065, 4.556, 20.495], [5.502, 0.999, 21.135], [6.278, 0.257, 19.172], [5.378, 1.14, 23.37], [3.628, 6.438, 25.301], [1.567, 4.526, 20.452], [10.472, 5.479, 18.222], [7.134, 2.359, 21.728], [1.885, 8.925, 23.542], [5.417, 6.456, 21.171], [3.552, 2.262, 21.717], [7.13, 3.999, 25.374], [0.162, 10.083, 21.576], [3.627, 3.996, 25.376], [0.133, 7.808, 23.822], [5.378, 5.147, 24.94], [8.879, 3.666, 23.559], [10.019, 7.276, 15.993], [3.636, 9.234, 25.36], [8.883, -0.116, 24.948], [0.089, 8.75, 20.045], [5.378, 3.666, 23.564], [0.132, 3.999, 25.369], [7.133, 7.805, 23.826], [3.337, 3.546, 20.061], [0.13, 6.438, 25.294], [5.376, 6.394, 23.348], [3.869, 5.151, 21.17], [8.706, 6.246, 21.342], [5.388, 8.923, 23.545], [1.882, 6.398, 23.344], [3.788, 9.999, 17.982], [6.926, 5.116, 21.574], [7.128, 1.18, 25.331], [0.134, 9.236, 25.36], [0.132, 1.18, 25.321], [7.185, 8.984, 19.825], [3.634, 7.806, 23.824], [7.128, 6.439, 25.302], [7.2, 3.711, 20.12], [3.588, 7.602, 21.636], [1.755, 7.43, 19.618], [5.973, 6.682, 16.222], [8.874, 6.395, 23.344], [7.137, 9.235, 25.365], [5.973, 5.455, 19.269], [5.31, 2.652, 19.737], [3.864, -0.172, 20.902], [1.882, 5.147, 24.932], [10.4, 1.646, 17.565], [7.128, 2.552, 23.857], [8.515, 2.082, 19.636], [4.866, 5.512, 17.628], [8.88, 5.146, 24.935], [0.122, 7.264, 21.642], [7.117, -0.217, 21.486], [5.385, -0.116, 24.949], [1.886, 1.142, 23.368], [8.934, 0.928, 21.275], [8.883, 8.924, 23.543], [1.886, -0.116, 24.946], [8.822, 7.471, 19.729], [1.901, 0.844, 21.198], [3.518, 8.724, 19.448], [7.154, 7.64, 21.667], [8.433, 5.61, 13.679], [10.524, 4.541, 12.671], [1.48, 4.704, 15.708], [6.792, 8.84, 15.614], [1.712, 9.937, 19.643], [1.606, 6.327, 17.217], [3.39, 4.289, 18.16], [8.586, 6.405, 17.642], [6.302, 0.435, 16.049], [6.727, 10.082, 13.273], [0.167, 2.142, 21.559], [8.161, 4.975, 15.813], [0.161, -0.033, 13.669], [2.112, 1.998, 19.465], [4.721, 1.451, 13.575], [7.988, 2.355, 16.079], [8.468, 0.619, 17.667], [2.893, 3.208, 13.963], [2.619, 2.065, 11.536], [3.696, 7.083, 17.974], [4.339, 9.422, 12.537], [6.872, 1.723, 14.188], [7.558, 8.685, 17.731], [9.01, 10.059, 19.709], [5.005, 1.395, 17.608], [3.906, 5.496, 15.325], [1.688, 0.397, 17.474], [5.847, 3.728, 16.712], [2.297, 5.668, 13.327], [-0.018, 3.366, 19.132]]}, "notes_on_the_results": {"known_limit": "Where our DFT code holds a lanthanide's 4f shell in the core, it uses pslibrary's PAW files with an added f projector. That projector was set by agreement with VASP, so a repeat in VASP isn't wholly independent. "}, "run_times": ["melt and quench of 2 cells with the learned potential PET-MAD, 64 runs (174 atoms): 3,325 to 5,804 s each on 4 vCPUs (AMD EPYC, Intel Xeon).", "r²SCAN relaxation in our DFT code, 128 runs (174 atoms): 193 to 1,130 s each on 16 vCPUs (AMD EPYC, Intel Xeon).", "HSE06 single point in our DFT code, 4 runs (174 atoms): 570 to 1,102 s each on 16 vCPUs (AMD EPYC, Intel Xeon)."]}